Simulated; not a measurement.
{"formula": "MoNi3Pt", "space_group": "P-1", "property": "electric field gradients and quadrupole couplings", "method": {"name": "r²SCAN", "program": "our DFT code", "known_error": "These runs use our DFT code's usual PAW data, as the ground state did."}, "notes": ["The gradients are for atoms at rest. Vzz is the tensor's principal value of largest size. A coupling is the size of eQVzz/h, for the isotope's tabulated quadrupole moment Q (Stone, IAEA, INDC(NDS)-0833, 2021). A site's number counts its element's sites in the structure's order.", "Spin–orbit coupling is left out, which can move the gradients at and beside Pt. In our tests it moved some heavy elements' by next to nothing, and Bi's in Bi₂Se₃ by over half.", "We haven't compared a gradient at Pt with measurement, so the known error doesn't cover it.", "The gradients are those of the magnetic state, whose order, uneven filling of the orbitals or slight distortion can give a site a gradient or an asymmetry that the structure's symmetry forbids. Where it makes a site's atoms differ, the largest is given. An NQR line leaves out the hyperfine field of that order, which would split it."], "caution": "Some of these results are doubtful; see the notes after them.", "values": {"sites": {"Mo": {"Vzz_1e21_V_per_m2": 2.85, "asymmetry": 0.56, "isotope": "95Mo", "quadrupole_coupling_size_MHz": 1.52, "highest_NQR_line_MHz": 0.432}, "Ni1": {"Vzz_1e21_V_per_m2": 1.83, "asymmetry": 0.96, "isotope": "61Ni", "quadrupole_coupling_size_MHz": 7.18, "highest_NQR_line_MHz": 4.1}, "Ni2": {"Vzz_1e21_V_per_m2": -2.27, "asymmetry": 0.63, "isotope": "61Ni", "quadrupole_coupling_size_MHz": 8.88, "highest_NQR_line_MHz": 4.72}, "Ni3": {"Vzz_1e21_V_per_m2": 2.59, "asymmetry": 0.35, "isotope": "61Ni", "quadrupole_coupling_size_MHz": 10.2, "highest_NQR_line_MHz": 5.18}, "Pt": {"Vzz_1e21_V_per_m2": 3.56, "asymmetry": 0.37, "Vzz_axis": "at 73° to its shortest bond (to Ni)"}}}, "structure": {"cell": {"a": 4.562, "b": 5.171, "c": 5.801, "alpha": 77.59, "beta": 75.08, "gamma": 72.73}, "sites": [["Mo", "2i", 0.0134, 0.2383, 0.4912], ["Ni", "2i", 0.191, 0.0569, 0.0923], ["Ni", "2i", 0.2001, 0.5489, 0.0939], ["Ni", "2i", 0.4049, 0.8439, 0.712], ["Pt", "2i", 0.4098, 0.337, 0.7078]], "relaxed_in": "r²SCAN", "starting_structure": "a calculated one from the Alexandria database"}, "ground_state": {"method": "r²SCAN", "program": "our DFT code", "energy_above_hull_meV_per_atom": 104, "magnetic_order": "ferromagnetic", "kind_of_order_is_decided_in_this_method": false}, "notes_on_the_results": {"notes": ["By Löwdin's projections in our DFT code, Pt's d orbitals hold 8.93 electrons, and dxy + dx²−y² − (dxz + dyz)/2 − dz² is +0.07, with z along the axis of Vzz. These counts move charge from anions to cations, so they compare only between sites with like neighbours, and to about 0.03 electron. A positive imbalance makes Vzz more positive, but uneven p orbitals, which aren't counted, often outweigh it.", "The gradient at Pt is what is left of large parts that cancel.", "The gradient at Ni1, Ni2 and Ni3 is less sure than the known error says. In our repeats of gradients over 0.3 × 10²¹ V/m² that passed our other checks, our DFT code's and VASP's sizes differed by over a quarter at 17 of 48 sites of Ni, against 4% of the sites of most other elements.", "At Mo, Ni1, Ni2 and Ni3, a coarser mesh of k-points may change the gradient by up to a quarter, or by 0.04 × 10²¹ V/m² where it is small.", "Where the asymmetry is near 1, Vzz's sign and axis say little.", "The remaining notes are on the crystal's structure and ground state.", "The magnetic order is undecided, since the lowest states are too close to rank with confidence. DFT often gives a metal weak moments that the real one lacks, so this one's may not be real."]}, "run_times": {"this_property": ["Our DFT code, r²SCAN single point with electric field gradients (10 atoms, 3,192 k-points, spin-polarised): 8.6 min on 60 vCPUs (Intel Xeon).", "Our DFT code, r²SCAN single point with electric field gradients on a coarser k-mesh as a check (10 atoms, 1,485 k-points, spin-polarised): 2.6 min on 16 vCPUs (Intel Xeon).", "Our DFT code, r²SCAN single point (10 atoms, 704 k-points, spin-polarised): 2.7 min on 16 vCPUs (Intel Xeon).", "Together these used 10 vCPU-hours."]}}